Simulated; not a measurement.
{"formula": "CaBePu2N4", "space_group": "Cmcm", "property": "band gap", "method": {"name": "HSE06, without phonons or spin–orbit coupling", "program": "dft", "known_error": "We have no test on such magnets, and in our tests on four magnetic dioxides of actinides HSE06 missed the measured gap by 0.3 eV on average."}, "notes": ["HSE06 with spin–orbit coupling isn't set up here for magnets.", "Spin–orbit coupling, which is left out, splits a partly filled f shell, and may change this gap markedly.", "Coordinates of k are in the reciprocal axes of the conventional cell.", "The remaining notes are on the crystal's structure and ground state.", "A partly filled 5f shell has several states in r²SCAN, and a calculation can end in one that is up to 0.1 eV per atom above the lowest, with another gap and another ranking of the magnetic orders. In our tests, r²SCAN's volumes for metals with moments on plutonium ran from 6% too small to 10% too large.", "The ground state's moments on plutonium are the spins alone, without the orbital moments that spin–orbit coupling brings. The real moments on plutonium, and their order, may be quite different, and in many such metals they vanish.", "DFT can miss strong correlation in the 5f bands of plutonium, so the real states at the Fermi level may be quite different.", "r²SCAN can give a metal moments that are too large, or that the real one lacks, and can choose the wrong order."], "caution": "The crystal's structure or ground state is in some doubt; see the notes after the results.", "structure": {"cell": {"a": 3.455, "b": 11.242, "c": 11.173}, "sites": [["Ca", "4c", 0, 0.0974, 0.25], ["Be", "4c", 0, 0.8142, 0.25], ["Pu", "8f", 0, 0.3683, 0.0567], ["N", "4a", 0, 0, 0], ["N", "4c", 0, 0.4203, 0.25], ["N", "8f", 0, 0.2595, 0.6215]], "relaxed_in": "r²SCAN", "starting_structure": "a calculated one from the Alexandria database"}, "values": {"band_gap_eV": 0.71, "gap_type": "direct", "valence_top_at": "zone-boundary point k = (0, 1, 0)", "conduction_bottom_at": "zone-boundary point k = (0, 1, 0)", "least_direct_gap_eV": 0.71, "band_gap_with_spin_orbit_eV": null}, "ground_state": {"method": "r²SCAN", "program": "dft", "energy_above_hull_meV_per_atom": 40, "band_gap_eV": 0.0, "band_gap_with_spin_orbit_eV": 0.0, "magnetic_order": "ferromagnetic"}, "notes_on_the_results": {"notes": ["Both edges belong to the majority spin.", "The structure was relaxed as a metal's, since r²SCAN leaves it no gap.", "The remaining notes are on the crystal's structure and ground state.", "The ground state's bands, in r²SCAN, touch or overlap only slightly, and that functional can close a real gap."]}, "run_times": {"this_property": ["HSE06 single point with band energies, 3 runs (16 atoms, 96 k-points, spin-polarised): from 10 min (bands at 3 k-points) to 15 min (bands at 4 k-points) on 16 vCPUs (Intel Xeon), summing to 38 min.", "PBEsol+U single point, 2 runs (16 atoms, 12 k-points, spin-polarised): 27 to 30 s each on 4 vCPUs (Intel Xeon).", "PBEsol+U search for the lowest filling of the orbitals (16 atoms, 12 k-points, spin-polarised, light settings): 1.7 min on 4 vCPUs (Intel Xeon).", "Together these used 10 vCPU-hours."]}}